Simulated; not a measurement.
{"formula": "Pu(SeO3)2", "space_group": "P2_1/c", "property": "effective masses", "method": {"name": "r²SCAN without spin–orbit coupling or phonons, as the bare bands' conductivity masses, averaged over each edge's carriers at 300 K", "program": "The DFT code and BoltzTraP2 26.3.1"}, "notes": ["A carrier's mass is the harmonic mean over directions.", "The distance to the next band is the least at one k-point, among the states within 0.1 eV of the edge.", "A density-of-states mass is that of one band with both spins which would hold as many carriers.", "The moments are held in their order, which a real crystal may have lost at 300 K. Another order, even of nearly the same energy, can halve or double a heavy mass.", "Values are capped at 50 mₑ. A heavier mass is only rough, and the interpolation's noise can make it far too light.", "In reality an actinide's 5f bands are much changed by spin–orbit coupling and by correlation, which are left out, so the figures for any edge that is made of them are only a rough guide.", "Coordinates of k are in the reciprocal axes of the conventional cell.", "The remaining notes are on the crystal's structure and ground state.", "A partly filled 5f shell has several states in r²SCAN, and a calculation can end in one that is up to 0.1 eV per atom above the lowest, with another gap and another ranking of the magnetic orders.", "r²SCAN puts the filled 5f levels of plutonium too high and the empty ones too low, so the real gap may be much wider than r²SCAN's, as it was by 1.5 to 2 eV in our tests of three dioxides.", "r²SCAN can choose the wrong magnetic order, or give one to a crystal that really has none."], "caution": "Some of these results are doubtful; see the notes after them.", "values": {"electron_mass_mₑ": 24, "electron_masses_by_direction_mₑ": {"at 4° from a": 12, "along b": 40, "at 4° from the normal to the ab plane": "over 50"}, "electron_density_of_states_mass_mₑ": 12, "effective_density_of_conduction_states_at_300_K_per_cm3": 1.1e+21, "conduction_bottom_at": "near k = (0.33, 0, −0.53)", "distance_to_the_next_conduction_band_of_its_spin_eV": 0.0, "distance_to_the_conduction_bottom_of_the_other_spin_eV": 1.03, "hole_mass_mₑ": 8.5, "hole_masses_by_direction_mₑ": {"along b": 6.2, "at 5° from the normal to the ab plane": 7.6, "at 5° from a": 17}, "hole_density_of_states_mass_mₑ": 7.7, "effective_density_of_valence_states_at_300_K_per_cm3": 5.3e+20, "valence_top_at": "Γ", "distance_to_the_next_valence_band_of_its_spin_eV": 0.0, "distance_to_the_valence_top_of_the_other_spin_eV": 0.43}, "structure": {"cell": {"a": 7.027, "b": 10.755, "c": 8.54, "beta": 125.18}, "sites": [["Pu", "4e", 0.2455, 0.0969, 0.4894], ["Se", "4e", 0.1969, 0.7134, 0.9291], ["Se", "4e", 0.2872, 0.0729, 0.0664], ["O", "4e", 0.0127, 0.5998, 0.9188], ["O", "4e", 0.0506, 0.7441, 0.1982], ["O", "4e", 0.165, 0.0981, 0.1874], ["O", "4e", 0.3783, 0.5994, 0.9432], ["O", "4e", 0.4158, 0.2145, 0.0996], ["O", "4e", 0.4713, 0.0155, 0.7833]], "relaxed_in": "r²SCAN", "starting_structure": "a calculated one from the Materials Project"}, "ground_state": {"method": "r²SCAN", "program": "dft", "energy_above_hull_meV_per_atom": 0, "magnetic_order": "ferromagnetic"}, "notes_on_the_results": {"notes": ["Electrons, whose edge lies at a point near k = (0.33, 0, −0.53): 11.5 mₑ at 4° from a, 40.4 along b and 69 at 4° from the normal to the ab plane, with a harmonic mean of 23.7. Their density-of-states mass, that of one band with both spins which would hold as many carriers as all their valleys do, is 12.3 mₑ. At the edge's own wavevector, the next band of its spin lies 0.04 eV higher. Among the states within 0.1 eV of the edge, that vertical distance falls to zero. The other spin's edge lies about 1.03 eV higher.", "HSE06 puts the valence top at zone-boundary point k = (0, 0.5, 0.5), so the holes' masses may differ from these.", "The gap of these bands, 1.34 eV, is well under HSE06's, 2.72, so their edges may be other states than the real ones, or have other shapes.", "The remaining notes are on the crystal's structure and ground state.", "The ground state's moments on plutonium are the spins alone, without the orbital moments that spin–orbit coupling brings. The real moments on plutonium, and their order, may be quite different, or they may vanish."], "on_the_method": {"known_error": "We have no test on magnets or on bands as narrow as its electrons' and holes', whose masses depend strongly on the functional, and whose real carriers often hop as small polarons."}}, "run_times": {"this_property": ["r²SCAN single point with band energies, 8 runs (36 atoms, 80 k-points, spin-polarised): from 2.9 min (bands at 1 k-point) to 7.6 min (bands at 160 k-points) on 16 vCPUs (AMD EPYC), summing to 42 min.", "BoltzTraP2, band interpolation and Boltzmann transport (36 atoms, 24 bands, 514 irreducible k-points): 7 s on 4 vCPUs (AMD EPYC).", "Together these used 11 vCPU-hours."]}}